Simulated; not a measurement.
{"formula": "La3Mg", "space_group": "I4/mmm", "property": "optical response and colour of a metal", "method": {"name": "r²SCAN", "program": "dft", "known_error": "In our tests on 21 metals, its reflectance near 633 nm missed the measured one by 4 percentage points in the median, but by 19 to 28 in copper, TiN and AuAl₂, and in an earlier test by 38 in VN."}, "notes": ["The spectrum is that of independent particles, without local fields or spin–orbit coupling. The free electrons' damping isn't calculated, but taken as 0.1 eV. The transitions between bands are smeared by 0.1 eV, and their lifetimes, which would smooth peaks and dips, are left out.", "A reflectance is a flat surface's at normal incidence, and the colour is that of its mirror reflection in daylight. They and ε are means over polarisations. The film is free-standing and has that mean ε, and the sunlight is AM1.5G. The sphere is far smaller than the wavelength, and a value for a range is a mean over photon energy.", "r²SCAN misplaces the f levels of La, so the transitions from or to them are unreliable.", "The lowest plasmon is taken as the first energy at which ε₁ rises through zero with an ε₂ under 2, or under 5 if that zero is sharp. The strongest peak of energy loss can lie far higher. Over 8 eV ε₁ often grazes zero, so the plasmon can be many eV wide, and another zero could have counted. Its energy hasn't been tested against measurement."], "values": {"unscreened_plasma_energy_of_free_electrons_eV": 3.89, "least_unscreened_plasma_energy_over_polarisations_eV": 3.82, "polarisation_of_plasmon_and_onset": "none, as they are those of the mean ε", "lowest_plasmon_eV": 10.01, "interband_onset_eV": null, "reflectance_percent": {"450 nm": 68, "550 nm": 71, "633 nm": 72, "650 nm": 72}, "permittivity_at_633_nm": {"ε1": -17, "ε2": 20}, "interband_ε2": {"0.5 eV": 83, "0.75 eV": 77, "1 eV": 50, "1.25 eV": 41, "1.5 eV": 34, "2 eV": 19, "3 eV": 7.4, "5 eV": 3.4}, "plasmonic_quality_−ε1/ε2_at_633_nm": 0.82, "colour_CIELAB": {"L*": 87, "a*": 0, "b*": 3, "C*": 3}, "sunlight_absorbed_by_an_opaque_piece_percent": 29, "daylight_through_a_10_nm_film_percent": 23, "width_of_hyperbolic_range_eV": 0.0, "absorption_of_a_small_sphere_in_water_um2_per_um3": {"400 to 700 nm": 17, "700 to 1350 nm": 3.5}, "mean_interband_ε2_from_800_to_2500_nm": 55}, "structure": {"cell": {"a": 5.063, "c": 10.436}, "sites": [["La", "2a", 0, 0, 0], ["La", "4d", 0, 0.5, 0.25], ["Mg", "2b", 0, 0, 0.5]], "relaxed_in": "r²SCAN", "starting_structure": "a calculated one from the Alexandria database"}, "ground_state": {"method": "r²SCAN", "program": "dft", "energy_above_hull_meV_per_atom": 34, "magnetic_order": "none"}, "notes_on_the_results": {"notes": ["The free electrons' plasma energy is 3.89 eV (3.9 across c and 3.8 along c). With the transitions between bands, the lowest plasmon lies at 10.01 eV, where the mean ε₁ rises through zero and ε₂, with the free electrons' part, is 0.42.", "The mean ε₂ of the transitions between bands is already over 1 at 0.3 eV, the lowest energy that is looked at, so no onset is given. A clear window, in which it stays under 1 just above the plasmon, is looked for only where the plasmon lies under 5 eV.", "The absorption of a small sphere of it in water has no strong, clear peak between 0.5 and 5 eV, but rises to 158 μm² per μm³ by 5 eV. The sphere's plasmon needs ε₁ near −3.5 and a small ε₂.", "The remaining notes are on the crystal's structure and ground state.", "Another structure of this formula, one built by analogy with a form of Tb₃Mg, in space group P4/mmm, lies 29 meV per atom below the crystal."]}, "run_times": {"this_property": ["r²SCAN single point with independent-particle optics (4 atoms, 432 k-points, 96 bands, k·p interpolation between the k-points): 75 s on 4 vCPUs (Intel Xeon)."]}}